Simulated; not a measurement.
{"formula": "Rb2ZrSe3", "space_group": "Cmcm", "property": "band gap", "method": {"name": "HSE06, without phonons or spin–orbit coupling, but for the values that name the coupling", "program": "dft", "known_error": "In our tests on 150 semiconductors to which it gave 1 to 4 eV, HSE06 missed the measured gap by 0.3 eV on average, and was up to about 1 eV too narrow in ionic ones."}, "notes": ["Coordinates of k are in the reciprocal axes of the conventional cell."], "caution": "The crystal's structure or ground state is in some doubt; see the notes after the results.", "structure": {"cell": {"a": 12.544, "b": 9.136, "c": 7.108}, "sites": [["Rb", "8g", 0.1562, 0.1674, 0.25], ["Zr", "4c", 0, 0.5857, 0.25], ["Se", "4c", 0, 0.8562, 0.25], ["Se", "8e", 0.3557, 0, 0]], "relaxed_in": "r²SCAN+rVV10", "starting_structure": "a calculated one from the Alexandria database"}, "values": {"band_gap_eV": 2.06, "gap_type": "direct", "valence_top_at": "zone-boundary point k = (1, 0, 0)", "conduction_bottom_at": "zone-boundary point k = (1, 0, 0)", "least_direct_gap_eV": 2.06, "band_gap_with_spin_orbit_eV": 2.04}, "ground_state": {"method": "r²SCAN+rVV10", "program": "dft", "energy_above_hull_meV_per_atom": 0, "band_gap_eV": 1.59, "magnetic_order": "none"}, "notes_on_the_results": {"notes": ["The gap with spin–orbit coupling is HSE06's, less the 0.02 eV that the coupling takes from the gap in r²SCAN on this structure.", "The remaining notes are on the crystal's structure and ground state.", "Learned potentials relaxed some other structures of this formula and put them higher, and DFT didn't calculate them, so one may still be lower."]}, "run_times": {"this_property": ["HSE06 single point with band energies (12 atoms, 36 k-points, bands at 2 k-points): 20 s on 16 vCPUs (AMD EPYC).", "r²SCAN single point, 2 runs (12 atoms): 8 s (24 k-points) and 20 s (90 k-points) on 4 vCPUs (AMD EPYC).", "r²SCAN single point with band energies (12 atoms, 24 k-points, bands at 58 k-points): 13 s on 16 vCPUs (AMD EPYC).", "r²SCAN single point with band energies (12 atoms, 24 k-points, bands at 4 k-points): 9 s on 4 vCPUs (AMD EPYC).", "r²SCAN+SOC single point with band energies (12 atoms, 24 k-points, with a search for the band edges over many further k-points): 9 s on 16 vCPUs (AMD EPYC).", "Together these used 14 vCPU-minutes.", "Of these, the runs added for a study of the band edges with spin–orbit coupling (methods run: r²SCAN, r²SCAN+SOC) used 8.3 vCPU-minutes.", "A calculation may also rest on runs that weren't added for it."]}}